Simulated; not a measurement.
{"material": "amorphous HfSiO₄", "defect": "O vacancy", "method": "These results are calculated by density functional theory, in the hybrid HSE06 unless a key names another functional. The film is modelled by 6 periodic cells, with no surface, which were chosen from 8 for a low energy, a wide gap and few dangling bonds. First the learned potential PET-MAD-S 1.6 quenched them from the melt at about 70 K/ps, with springs to keep hot anions from pairing. r²SCAN then aged each by keeping whichever of over 100 local disturbances lowered it, and r²SCAN+rVV10 relaxed it to zero stress. Plain r²SCAN then relaxed its atoms once more. Each site is a random O atom of a cell. The film only relaxes about the defect, and isn't melted or annealed with it. The search can move the defect by a bond or more, and to another place at each charge. Our plane-wave PAW DFT code relaxed each charge at fixed volume and spin, first in r²SCAN (500 eV) from distorted starts and from the neighbouring charges' structures, and then in HSE06 (450 eV) from the best of those, at Γ. Spin–orbit coupling and zero-point motion are left out. Charged cells have Kumagai and Oba's correction, and vertical levels that of Gake et al., both in our own code, with the film's dielectric constants from perturbation theory in r²SCAN, at Γ in one to three of its cells.", "known_error": "In our tests, mostly on vacancies, H and main-group guests in oxides and nitrides, a site's thermodynamic level in HSE06 moved by 0.05 eV in VASP at the same structures (root mean square), by 0.2 in a cell four times as large, and by 0.2 with 60% more starts, which moved a mean of six sites by 0.1. Most hardly moved, and a few by 1 eV or more. Those starts moved HSE06's vertical levels by 0.4 eV, and formation energies in both HSE06 and r²SCAN by 0.2, apart from two sites in Si₃N₄. Where we compared them, HSE06's gaps of such cells lay from about 1.5 eV under measured ones (SiO₂ and AlN) to about 1 over (Nb₂O₅), so whether a level near an edge is in a real film's gap isn't settled.", "check_against_measurements": "In HSE06, eleven vertical levels in amorphous oxides were 0.9 eV from measured absorption, photoemission and detrapping energies (root mean square), which misses our bar of 0.6, though an absorption also has the attraction that these leave out. The error in a change was 1.2 eV, against 2.1 for predicting none. HSE06's thermodynamic levels in two silicate glasses failed against redox potentials in melts: under 80% of pairs were in order, and changes were worse than predicting none. A melt compensates each charge and these cells don't, and the errors follow the defect's charge, by about 1 eV for each unit.", "definitions": "A level is the Fermi level at which two relaxed charges are equal in energy, whatever barrier lies between them. A vertical level keeps the atoms of its first charge, and has no attraction between electron and hole. Each method's edges are its own highest filled and lowest empty levels of the same cell with nothing added. They can be tail states, and they and the film's own traps can lie on the miscoordinated atoms that a fast quench leaves. U is the level at which a charge gains an electron less that at which it loses one. It is given only at sites where every carrier is on or beside the defect, so its mean needn't be the difference of the mean levels. A carrier counts as spread if under about half of it lies in a sphere of 15 atoms' volume. So small a cell can't hold a shallow, hydrogen-like state. A state with no unpaired electron is spin-restricted. Each method has its own state of each charge, which is the lowest that it found, except that one with a spread carrier has to be 0.7 eV lower to count, and one with a carrier trapped elsewhere 0.5 eV. Charges that weren't tried can be lower, as the film itself can trap further carriers. A bond is any contact within 0.45 Å of the covalent radii's sum that no third atom bridges at over 80°. Formation energies have the Fermi level at the method's own valence edge, and exchange atoms with O₂ molecules. They leave out what the glass itself gained, where undoing the defect shows a gain. That as first relaxed is of the vacancy where it was made, with no search. An atom's spin or share is that in its Voronoi cell.", "charges_tried": ["+2", "+1", "0", "−1", "−2"], "site": "5 of 12", "place_angstrom": [10.73, 4.71, 10.14], "bonds_of_the_O_that_was_there_in_r2scan": "Si at 1.64, Hf at 2.07, Hf at 2.29 Å", "the_host_cells_atoms_by_number_of_bonds_in_r2scan": {"Hf": {"5": 5, "6": 9, "7": 4}, "O": {"2": 40, "3": 29, "4": 3}, "Si": {"4": 18}}, "structure_before_relaxing_made_from_the_r2scan_host": {"lattice_angstrom": [[11.917, 0.089, -0.048], [0.1, 10.959, -0.023], [-0.044, -0.022, 11.707]], "positions_angstrom": {"Hf1": [8.77, 1.28, 11.3], "Hf2": [3.52, 7.93, 1.06], "Hf3": [5.63, 10.28, 0.23], "Hf4": [7.26, 10.35, 9.0], "Hf5": [11.68, 1.98, 4.82], "Hf6": [3.83, 9.63, 4.35], "Hf7": [6.43, 8.06, 6.2], "Hf8": [4.87, 8.41, 9.19], "Hf9": [7.52, 6.52, 8.94], "Hf10": [10.15, 3.34, 2.2], "Hf11": [7.11, 8.44, 2.9], "Hf12": [7.24, 3.29, 9.19], "Hf13": [11.33, 5.19, 5.19], "Hf14": [0.29, 3.2, 10.49], "Hf15": [1.76, 10.79, 9.39], "Hf16": [8.92, 8.49, 11.28], "Hf17": [0.06, 0.48, 0.44], "Hf18": [10.35, 4.05, 7.98], "O19": [3.36, 3.97, 8.41], "O20": [3.06, 6.53, 9.05], "O21": [10.43, 0.71, 10.25], "O22": [10.52, 1.32, 3.08], "O23": [12.01, 10.23, 8.63], "O24": [5.75, 6.94, 8.07], "O25": [9.33, 9.65, 9.22], "O26": [1.11, 6.04, 4.98], "O27": [8.04, 8.33, 4.79], "O28": [8.25, 10.84, 2.82], "O29": [1.53, 7.56, 7.08], "O30": [10.36, 8.79, 5.96], "O31": [9.82, 6.41, 4.9], "O32": [5.85, 2.89, 10.71], "O33": [8.52, 4.91, 8.46], "O34": [10.9, 3.3, 6.06], "O35": [6.68, 6.6, 2.67], "O36": [0.69, 7.6, 9.62], "O37": [2.1, 0.93, 7.92], "O38": [6.04, 6.36, 5.38], "O39": [10.88, 8.17, 11.49], "O40": [10.05, 0.55, 7.5], "O41": [5.52, 9.01, 1.8], "O42": [1.62, 1.9, 5.44], "O43": [7.21, 8.32, 9.88], "O44": [6.12, 0.85, 1.35], "O45": [4.07, 4.96, 10.86], "O46": [11.17, 2.48, 0.46], "O47": [8.79, 6.39, 10.75], "O48": [5.72, 9.12, 4.58], "O49": [7.51, 0.25, 7.24], "O50": [1.34, 0.48, 1.91], "O51": [11.59, 3.72, 3.56], "O52": [8.39, 8.41, 1.4], "O53": [8.7, 1.75, 5.4], "O54": [8.72, 2.66, 7.79], "O55": [5.89, 9.38, 7.68], "O56": [8.45, 2.06, 1.49], "O57": [3.17, 10.62, 5.87], "O58": [5.26, 4.59, 3.55], "O59": [1.71, 7.49, 0.34], "O60": [3.64, 10.64, 0.53], "O61": [10.53, 9.63, 3.43], "O62": [11.61, 11.06, 5.31], "O63": [3.98, 2.03, 6.62], "O64": [7.8, 10.4, 11.31], "O65": [11.17, 5.58, 7.12], "O66": [5.84, 3.29, 7.88], "O67": [8.3, 7.44, 7.07], "O68": [1.64, 4.57, 10.28], "O69": [4.63, 8.21, 11.17], "O70": [11.74, 2.81, 8.69], "O71": [3.7, 0.37, 3.22], "O72": [0.91, 9.76, 11.18], "O73": [3.19, 7.84, 5.03], "O74": [5.96, 4.7, 0.99], "O75": [5.39, 10.35, 9.91], "O76": [4.39, 4.5, 6.05], "O77": [10.21, 10.81, 1.0], "O78": [7.63, 1.3, 9.68], "O79": [8.87, 3.71, 3.67], "O80": [2.84, 9.01, 8.9], "O81": [6.82, 2.05, 3.62], "O82": [2.78, 9.19, 2.49], "O83": [6.51, 5.19, 10.09], "O84": [8.66, 3.46, 10.85], "O85": [9.91, 4.9, 1.0], "O86": [6.94, 3.88, 5.46], "O87": [0.75, 8.63, 4.77], "O88": [1.23, 1.33, 10.74], "O89": [4.13, 6.35, 1.94], "Si90": [8.7, 1.27, 6.96], "Si91": [7.29, 1.24, 2.34], "Si92": [7.84, 2.89, 4.58], "Si93": [0.51, 8.15, 11.15], "Si94": [2.66, 1.13, 6.41], "Si95": [5.55, 4.38, 11.16], "Si96": [5.65, 4.84, 5.11], "Si97": [10.5, 10.73, 8.84], "Si98": [9.23, 7.66, 5.71], "Si99": [9.9, 10.86, 2.62], "Si100": [9.46, 4.92, 11.15], "Si101": [11.31, 9.56, 4.89], "Si102": [1.93, 7.63, 8.61], "Si103": [4.38, 3.44, 7.26], "Si104": [5.5, 5.56, 2.29], "Si105": [2.92, 10.8, 1.99], "Si106": [3.04, 4.97, 9.63], "Si107": [1.69, 7.47, 5.45]}}, "gap_in_hse06_ev": 5.92, "gap_in_r2scan_ev": 4.71, "levels": [{"charges": "+2/+1", "above_valence_edge_in_hse06_ev": 4.35, "below_conduction_edge_in_hse06_ev": 1.57, "above_valence_edge_in_r2scan_ev": 3.37}, {"charges": "+1/0", "above_valence_edge_in_hse06_ev": 2.74, "below_conduction_edge_in_hse06_ev": 3.18, "above_valence_edge_in_r2scan_ev": 1.97}, {"charges": "0/−1", "above_valence_edge_in_hse06_ev": 5.48, "below_conduction_edge_in_hse06_ev": 0.44, "above_valence_edge_in_r2scan_ev": 4.56}, {"charges": "−1/−2", "above_valence_edge_in_hse06_ev": 5.77, "below_conduction_edge_in_hse06_ev": 0.15, "above_valence_edge_in_r2scan_ev": 4.85}, {"charges": "+2/0", "above_valence_edge_in_hse06_ev": 3.54, "below_conduction_edge_in_hse06_ev": 2.38, "above_valence_edge_in_r2scan_ev": 2.67}], "vertical_levels": [{"from_charge": "+2", "to_charge": "+1", "above_valence_edge_in_hse06_ev": 5.66, "below_conduction_edge_in_hse06_ev": 0.26}, {"from_charge": "+1", "to_charge": "+2", "above_valence_edge_in_hse06_ev": 0.56, "below_conduction_edge_in_hse06_ev": 5.36}, {"from_charge": "+1", "to_charge": "0", "above_valence_edge_in_hse06_ev": 4.37, "below_conduction_edge_in_hse06_ev": 1.55}, {"from_charge": "0", "to_charge": "+1", "above_valence_edge_in_hse06_ev": 1.11, "below_conduction_edge_in_hse06_ev": 4.81}, {"from_charge": "−1", "to_charge": "0", "above_valence_edge_in_hse06_ev": 4.05, "below_conduction_edge_in_hse06_ev": 1.87}, {"from_charge": "−2", "to_charge": "−1", "above_valence_edge_in_hse06_ev": 3.95, "below_conduction_edge_in_hse06_ev": 1.97}], "u_by_charge_in_hse06_ev": {"+1": -1.61, "0": 2.74, "−1": 0.29}, "neutral_formation_energy_as_first_relaxed_in_hse06_ev": 5.56, "neutral_formation_energy_as_first_relaxed_in_r2scan_ev": 5.77, "states_in_hse06": [{"charge": "+2", "unpaired_electrons": 0, "lowest_of_the_charges_tried_at_fermi_levels": "below 3.54 eV", "formation_energy_in_hse06_ev": -1.52, "formation_energy_in_r2scan_ev": 0.43, "correction_included_in_hse06_ev": 0.52, "O_atoms_that_moved_over_1.2_angstrom_and_may_have_moved_the_defect": 1, "unpaired_electrons_tried_in_either_method": [0], "starts": {"HSE06": 1, "r²SCAN": 9}, "largest_force_ev_per_angstrom": 0.042, "relaxed_positions_of_atoms_that_moved_over_0.15_angstrom": {"Hf2": [3.45, 7.86, 1.18], "Hf4": [7.27, 10.19, 9.04], "Hf7": [6.54, 8.28, 5.99], "Hf8": [4.95, 8.07, 9.37], "Hf9": [7.81, 6.66, 8.71], "Hf11": [7.01, 8.17, 2.78], "Hf12": [7.14, 3.09, 9.19], "Hf14": [0.53, 3.24, 10.76], "Hf18": [10.06, 3.98, 7.82], "O19": [3.32, 3.91, 8.74], "O20": [3.14, 6.53, 9.18], "O24": [5.92, 6.41, 8.76], "O27": [8.1, 8.32, 4.58], "O31": [9.85, 6.42, 4.6], "O32": [5.93, 3.01, 10.82], "O33": [8.22, 4.75, 8.5], "O35": [6.42, 6.35, 2.7], "O38": [6.11, 6.47, 5.6], "O42": [1.58, 1.71, 5.22], "O44": [6.23, 0.78, 1.26], "O45": [4.44, 5.17, 10.92], "O46": [11.37, 2.61, 0.54], "O47": [8.99, 6.32, 10.53], "O48": [5.74, 9.17, 4.42], "O49": [7.48, -0.03, 7.19], "O52": [8.32, 8.2, 1.34], "O53": [8.56, 1.66, 5.39], "O54": [8.53, 2.52, 7.71], "O55": [6.0, 8.92, 7.78], "O57": [3.43, 10.75, 5.89], "O58": [4.89, 4.69, 4.03], "O61": [10.66, 9.67, 3.34], "O62": [11.43, 11.1, 5.33], "O63": [3.65, 2.39, 6.49], "O65": [10.61, 5.64, 7.01], "O66": [5.63, 2.83, 8.05], "O67": [8.36, 7.45, 6.87], "O68": [1.88, 4.65, 10.73], "O70": [11.33, 3.67, 9.25], "O74": [5.34, 4.19, 1.5], "O75": [5.43, 10.16, 9.91], "O76": [4.59, 4.77, 6.63], "O83": [7.02, 5.23, 11.56], "O85": [9.56, 4.88, 1.02], "O87": [0.85, 8.78, 4.88], "O88": [1.2, 1.38, 10.57], "O89": [3.86, 6.27, 2.15], "Si90": [8.59, 1.1, 6.92], "Si95": [5.65, 4.34, 11.65], "Si96": [5.63, 4.94, 5.43], "Si98": [9.29, 7.62, 5.48], "Si100": [8.61, 4.93, 11.41], "Si103": [4.28, 3.45, 7.49], "Si104": [5.12, 5.37, 2.6], "Si106": [3.21, 5.02, 9.9]}}, {"charge": "+1", "unpaired_electrons": 1, "carriers": "on or beside the defect", "formation_energy_in_hse06_ev": 2.82, "formation_energy_in_r2scan_ev": 3.81, "correction_included_in_hse06_ev": 0.13, "shortest_new_or_shortened_unbridged_contacts_between_the_films_cations": ["Hf14–Si100 at 3.20 Å"], "atoms_with_most_spin": [{"atom": "Si100", "spin": 0.48, "from_where_the_vacancy_was_made_angstrom": 1.7, "bonds": "O at 1.60, O at 1.65, O at 1.66, Hf at 3.21 Å"}, {"atom": "Hf14", "spin": 0.16, "from_where_the_vacancy_was_made_angstrom": 2.1, "bonds": "O at 1.86, O at 1.94, O at 2.04, O at 2.10, Si at 3.21 Å"}], "unpaired_electrons_tried_in_either_method": [1], "starts": {"HSE06": 1, "r²SCAN": 19}, "largest_force_ev_per_angstrom": 0.029, "relaxed_positions_of_atoms_that_moved_over_0.15_angstrom": {"Hf5": [11.82, 1.95, 4.71], "Hf14": [0.31, 3.25, 10.68], "Hf18": [10.21, 3.93, 7.7], "O19": [3.2, 4.02, 8.4], "O34": [10.94, 3.21, 5.94], "O47": [8.95, 6.38, 10.7], "O49": [7.53, 0.1, 7.19], "O53": [8.59, 1.64, 5.33], "O54": [8.51, 2.65, 7.61], "O65": [11.08, 5.51, 7.02], "O66": [5.75, 3.51, 8.01], "O70": [11.41, 3.14, 8.97], "O84": [8.83, 3.46, 10.77]}}, {"charge": "0", "unpaired_electrons": 0, "carriers": "on or beside the defect", "lowest_of_the_charges_tried_at_fermi_levels": "above 3.54 eV and below 5.48 eV", "formation_energy_in_hse06_ev": 5.56, "formation_energy_in_r2scan_ev": 5.77, "shortest_new_or_shortened_unbridged_contacts_between_the_films_cations": ["Hf14–Si100 at 2.85 Å"], "unpaired_electrons_tried_in_either_method": [0, 2], "starts": {"HSE06": 1, "r²SCAN": 20}, "largest_force_ev_per_angstrom": 0.013, "relaxed_positions_of_atoms_that_moved_over_0.15_angstrom": {"Hf14": [0.21, 3.35, 10.6], "Hf18": [10.23, 3.93, 7.75], "O19": [3.21, 4.03, 8.39], "O47": [8.97, 6.37, 10.65], "O49": [7.52, 0.1, 7.2], "O53": [8.59, 1.64, 5.34], "O54": [8.55, 2.62, 7.64], "O66": [5.75, 3.46, 7.99], "O68": [1.58, 4.7, 10.33], "O70": [11.55, 3.04, 8.83], "O84": [8.81, 3.39, 10.74], "O85": [9.76, 4.9, 1.03], "Si100": [9.71, 4.86, 11.09]}}, {"charge": "−1", "unpaired_electrons": 1, "carriers": "on or beside the defect", "lowest_of_the_charges_tried_at_fermi_levels": "above 5.48 eV and below 5.77 eV", "formation_energy_in_hse06_ev": 11.04, "formation_energy_in_r2scan_ev": 10.34, "correction_included_in_hse06_ev": 0.2, "shortest_new_or_shortened_unbridged_contacts_between_the_films_cations": ["Hf14–Si100 at 2.72 Å"], "atoms_with_most_spin": [{"atom": "Hf14", "spin": 0.4, "from_where_the_vacancy_was_made_angstrom": 1.8, "bonds": "O at 1.92, O at 1.95, O at 2.27, O at 2.29, Si at 2.72 Å"}, {"atom": "Hf18", "spin": 0.22, "from_where_the_vacancy_was_made_angstrom": 2.4, "bonds": "O at 1.95, O at 1.95, O at 2.08, O at 2.13, O at 2.15 Å"}, {"atom": "Si100", "spin": 0.1, "from_where_the_vacancy_was_made_angstrom": 1.4, "bonds": "O at 1.66, O at 1.75, O at 1.79, Hf at 2.72 Å"}], "unpaired_electrons_tried_in_either_method": [1], "starts": {"HSE06": 1, "r²SCAN": 22}, "largest_force_ev_per_angstrom": 0.03, "relaxed_positions_of_atoms_that_moved_over_0.15_angstrom": {"Hf14": [0.06, 3.42, 10.5], "O47": [8.96, 6.41, 10.67], "O66": [5.77, 3.42, 7.98], "O68": [1.53, 4.69, 10.24], "O70": [11.54, 2.75, 8.74], "O84": [8.81, 3.42, 10.75], "O85": [9.67, 4.91, 1.07], "Si100": [9.74, 4.91, 11.12]}}, {"charge": "−2", "unpaired_electrons": 0, "carriers": "on or beside the defect", "lowest_of_the_charges_tried_at_fermi_levels": "above 5.77 eV", "formation_energy_in_hse06_ev": 16.82, "formation_energy_in_r2scan_ev": 15.18, "correction_included_in_hse06_ev": 0.64, "O_atoms_that_moved_over_1.2_angstrom_and_may_have_moved_the_defect": 1, "shortest_new_or_shortened_unbridged_contacts_between_the_films_cations": ["Hf10–Si100 at 2.73 Å"], "unpaired_electrons_tried_in_either_method": [0], "starts": {"HSE06": 1, "r²SCAN": 17}, "largest_force_ev_per_angstrom": 0.035, "relaxed_positions_of_atoms_that_moved_over_0.15_angstrom": {"Hf2": [3.11, 7.6, 0.83], "Hf3": [5.59, 10.71, 0.3], "Hf4": [7.17, 10.57, 9.01], "Hf5": [11.9, 1.97, 4.79], "Hf6": [3.72, 9.47, 4.24], "Hf8": [4.97, 8.51, 9.29], "Hf9": [7.72, 6.74, 9.04], "Hf10": [10.46, 3.21, 2.04], "Hf11": [7.11, 8.59, 2.88], "Hf12": [7.43, 3.45, 9.29], "Hf13": [11.08, 5.07, 5.03], "Hf14": [0.18, 3.01, 10.69], "Hf15": [1.76, 10.59, 9.25], "Hf16": [8.89, 8.81, 11.32], "Hf17": [-0.07, -0.11, 0.19], "Hf18": [10.45, 4.15, 8.12], "O19": [3.54, 3.68, 8.47], "O20": [2.72, 6.1, 8.91], "O21": [10.35, 0.46, 10.22], "O24": [5.8, 7.09, 8.14], "O25": [9.12, 9.71, 9.04], "O26": [0.86, 5.96, 4.76], "O27": [7.97, 8.47, 4.84], "O28": [8.19, 11.04, 2.88], "O29": [1.48, 7.37, 6.91], "O31": [9.71, 6.52, 4.86], "O32": [6.01, 3.07, 10.77], "O33": [8.61, 5.04, 8.55], "O34": [11.1, 3.23, 6.03], "O35": [6.44, 6.81, 2.69], "O36": [0.59, 7.49, 9.43], "O37": [2.22, 0.79, 7.87], "O38": [5.86, 6.47, 5.49], "O39": [11.04, 8.84, 11.37], "O41": [5.74, 9.42, 1.73], "O42": [1.84, 1.82, 5.44], "O43": [6.99, 8.54, 9.98], "O44": [6.14, 1.25, 1.42], "O45": [4.17, 5.06, 10.75], "O46": [11.12, 1.92, 0.47], "O47": [9.07, 7.12, 10.41], "O49": [7.47, 0.49, 7.26], "O50": [1.1, 0.09, 1.75], "O51": [11.84, 3.58, 3.43], "O53": [8.72, 1.94, 5.43], "O54": [8.86, 2.8, 7.82], "O55": [5.86, 9.54, 7.68], "O56": [8.58, 2.21, 1.51], "O57": [3.27, 10.47, 5.84], "O59": [1.29, 7.04, 0.25], "O60": [3.64, 11.07, 0.55], "O61": [10.39, 9.67, 3.49], "O63": [4.21, 1.83, 6.66], "O64": [7.7, 10.61, 11.33], "O65": [11.08, 5.56, 6.94], "O66": [6.05, 3.23, 7.92], "O68": [1.85, 4.01, 10.47], "O69": [4.29, 8.12, 11.15], "O70": [11.61, 2.73, 8.83], "O71": [3.32, 0.25, 3.25], "O72": [1.45, 9.41, 11.06], "O73": [2.99, 7.69, 4.78], "O74": [5.92, 4.84, 1.05], "O75": [5.27, 10.5, 9.97], "O76": [4.56, 4.32, 6.1], "O77": [10.02, 10.72, 1.04], "O78": [7.71, 1.43, 9.7], "O79": [9.3, 3.92, 3.79], "O80": [2.84, 8.73, 8.73], "O81": [7.04, 2.45, 3.59], "O82": [2.87, 9.06, 2.17], "O83": [6.71, 5.37, 10.23], "O84": [9.05, 3.32, 10.79], "O85": [10.98, 4.86, -1.6], "O86": [7.17, 4.22, 5.4], "O87": [0.62, 8.56, 4.68], "O88": [1.07, 0.98, 10.62], "O89": [3.95, 6.28, 1.94], "Si90": [8.72, 1.43, 6.97], "Si91": [7.37, 1.5, 2.36], "Si92": [8.1, 3.18, 4.58], "Si93": [0.51, 8.04, 10.95], "Si94": [2.85, 1.0, 6.4], "Si95": [5.65, 4.56, 11.19], "Si97": [10.41, 10.67, 8.72], "Si100": [9.97, 4.67, 11.5], "Si102": [1.88, 7.39, 8.45], "Si103": [4.59, 3.25, 7.31], "Si104": [5.39, 5.66, 2.33], "Si105": [2.78, 10.72, 1.86], "Si106": [3.05, 4.67, 9.64], "Si107": [1.51, 7.33, 5.28]}}]}